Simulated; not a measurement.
{"formula": "Cr2SnTe4", "space_group": "Fd-3m", "property": "Bader charges", "method": {"name": "r²SCAN+rVV10, with Bader's analysis of the density", "program": "our DFT code", "known_error": "In our tests on over 100 crystals, our DFT code's and VASP's mean charges of an element differed by 0.01 e in the median, and by about 0.3 e at most, in perchlorates, where our DFT code's match a calculation with all the electrons."}, "notes": ["A Bader charge is not an oxidation state: in a salt it's usually smaller, and in an alloy it also counts how the atoms share the space.", "Our own script averages the atoms' charges, and gives any maximum of the density on a bond between two like atoms of a non-metal or metalloid to those atoms.", "Electrons between the atoms, as in an electride, count as an atom's unless the density has a maximum there.", "The values leave out spin–orbit coupling.", "The remaining notes are on the crystal's structure and ground state.", "r²SCAN+rVV10 can give a metal moments that are too large, or that the real one lacks, and can choose the wrong order."], "values": {"mean_charges_e": {"Cr": 0.99, "Sn": 0.64, "Te": -0.65}, "mean_basin_volumes_Å3": {"Cr": 13.1, "Sn": 31.0, "Te": 37.9}}, "structure": {"origin_choice": 2, "cell": {"a": 11.86}, "sites": [["Cr", "16c", 0, 0, 0], ["Sn", "8b", 0.375, 0.375, 0.375], ["Te", "32e", 0.233, 0.233, 0.233]], "relaxed_in": "r²SCAN+rVV10", "starting_structure": "a calculated one from the Alexandria database"}, "ground_state": {"method": "r²SCAN+rVV10", "program": "our DFT code", "energy_above_hull_meV_per_atom": 92, "magnetic_order": "ferromagnetic"}, "run_times": {"this_property": ["Our DFT code, r²SCAN+rVV10 single point with Bader charges (14 atoms, 6×6×6 k-mesh, spin-polarised): 27 s on 16 vCPUs (Intel Xeon)."]}}